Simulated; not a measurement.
{"formula": "Pd3Au2Sb2", "space_group": "C2/m", "property": "optical response and colour of a metal", "method": {"name": "r²SCAN", "program": "dft", "known_error": "In our tests on 21 metals, its reflectance near 633 nm missed the measured one by 4 percentage points in the median, but by 19 to 28 in copper, TiN and AuAl₂, and in an earlier test by 38 in VN."}, "notes": ["The spectrum is that of independent particles, without local fields or spin–orbit coupling. The free electrons' damping isn't calculated, but taken as 0.1 eV. The transitions between bands are smeared by 0.1 eV, and their lifetimes, which would smooth peaks and dips, are left out.", "A reflectance is a flat surface's at normal incidence, and the colour is that of its mirror reflection in daylight. They and ε are means over polarisations. The film is free-standing and has that mean ε, and the sunlight is AM1.5G. The sphere is far smaller than the wavelength, and a value for a range is a mean over photon energy.", "r²SCAN puts the filled d bands of Au too high, so any transitions from them begin too low, in a true metal by some tenths of an eV.", "The lowest plasmon is taken as the first energy at which ε₁ rises through zero with an ε₂ under 2, or under 5 if that zero is sharp. The strongest peak of energy loss can lie far higher. Over 8 eV ε₁ often grazes zero, so the plasmon can be many eV wide, and another zero could have counted. Its energy hasn't been tested against measurement."], "values": {"unscreened_plasma_energy_of_free_electrons_eV": 5.43, "least_unscreened_plasma_energy_over_polarisations_eV": 3.6, "polarisation_of_plasmon_and_onset": "in the direction in which the crystal conducts best", "lowest_plasmon_eV": 12.52, "interband_onset_eV": null, "reflectance_percent": {"450 nm": 53, "550 nm": 54, "633 nm": 58, "650 nm": 59}, "permittivity_at_633_nm": {"ε1": -4.6, "ε2": 18}, "interband_ε2": {"0.5 eV": 45, "0.75 eV": 39, "1 eV": 31, "1.25 eV": 26, "1.5 eV": 25, "2 eV": 17, "3 eV": 14, "5 eV": 8.3}, "plasmonic_quality_−ε1/ε2_at_633_nm": 0.26, "colour_CIELAB": {"L*": 79, "a*": 2, "b*": 1, "C*": 2}, "sunlight_absorbed_by_an_opaque_piece_percent": 38, "daylight_through_a_10_nm_film_percent": 26, "width_of_hyperbolic_range_eV": 0.0, "absorption_of_a_small_sphere_in_water_um2_per_um3": {"400 to 700 nm": 16, "700 to 1350 nm": 4.6}, "mean_interband_ε2_from_800_to_2500_nm": 33}, "structure": {"cell": {"a": 8.37, "b": 4.408, "c": 7.254, "beta": 107.59}, "sites": [["Pd", "2a", 0, 0, 0], ["Pd", "4i", 0.2718, 0, 0.8266], ["Au", "4i", 0.1402, 0, 0.4167], ["Sb", "4i", 0.4181, 0, 0.2164]], "relaxed_in": "r²SCAN", "starting_structure": "a calculated one from the Alexandria database"}, "ground_state": {"method": "r²SCAN", "program": "dft", "energy_above_hull_meV_per_atom": 84, "magnetic_order": "none"}, "notes_on_the_results": {"notes": ["The free electrons' plasma energy is 5.43 eV (6.3 along b, 6.0 along a and 3.6 perpendicular to the ab plane). The plasmon is given for light polarised in the direction in which the crystal conducts best. With the transitions between bands, the lowest plasmon lies at 12.52 eV, where that polarisation's ε₁ rises through zero and ε₂, with the free electrons' part, is 1.9.", "For light polarised in the direction in which the crystal conducts best, the ε₂ of the transitions between bands is already over 1 at 0.3 eV, the lowest energy that is looked at, so no onset is given. A clear window, in which it stays under 1 just above the plasmon, is looked for only where the plasmon lies under 5 eV.", "At 633 nm, by axis, ε is −8.0 + 20i nearly perpendicular to the bc plane, −6.9 + 16i along b and 1.2 + 18i at 6° from c. Depending on the polarisation, the reflectance runs from 51 to 62%, a contrast of 11 points.", "The absorption of a small sphere of it in water has no strong, clear peak between 0.5 and 5 eV, but rises to 61 μm² per μm³ by 5 eV. The sphere's plasmon needs ε₁ near −3.5 and a small ε₂.", "From 0.64 eV to 1.75 eV, ε₁ is negative for one polarisation and positive for another, and that is the widest of several such stretches. But to count as hyperbolic it has to be larger in size than ε₂ in both, and no such range is 0.05 eV wide. Within that stretch it comes nearest at 1.32 eV, where ε is −22 + 24i along b and 9.5 + 27i perpendicular to the ab plane.", "The remaining notes are on the crystal's structure and ground state.", "The crystal's relaxation began in space group P-1 with 7 atoms in the primitive cell, and ended within 0.03 Å of the higher symmetry of space group C2/m."]}, "run_times": {"this_property": ["r²SCAN single point with independent-particle optics (7 atoms, 450 k-points, 115 bands, k·p interpolation between the k-points): 69 s on 16 vCPUs (AMD EPYC)."]}}